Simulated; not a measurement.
{"formula": "Pb5(PO4)3Cl", "space_group": "P6_3/m", "property": "relaxed structure and ground state", "method": {"name": "PBE+D3", "program": "dft", "in_general": "The crystal is relaxed with density functional theory in a plane-wave PAW code, using PBE+D3, with spin. That is PBE, a GGA functional, with the D3(BJ) correction for dispersion forces. DFT starts from a learned potential's guess (PET-MAD or PET-OMat) where that lies near the starting structure, and from the starting structure too where the guess goes far. A few collinear magnetic orders are tried wherever a moment survives, and the relaxation keeps the starting symmetry unless such an order lowers it. All this is at 0 K, for perfectly ordered crystals, without zero-point energy, spin–orbit coupling or a Hubbard U.", "caveats": ["Spin–orbit coupling, which is left out, may narrow this gap. In our tests on 186 insulators with lead, pooled over methods from PBE and r²SCAN to hybrids and G₀W₀, it took 0.3 eV off the gap in the median, and up to 1.4."]}, "values": {"volume_Å3_per_atom": 15.26, "density_g_per_cm3": 7.03, "formation_energy_eV_per_atom": -1.915, "band_gap_eV": 3.36, "least_direct_gap_eV": 3.59, "magnetic_order": "none"}, "structure": {"cell": {"a": 10.054, "c": 7.322}, "sites": [["Pb", "4f", "1/3", "2/3", 0.0036], ["Pb", "6h", 0.2538, 0.0069, 0.25], ["P", "6h", 0.4084, 0.3764, 0.25], ["O", "6h", 0.1445, 0.6613, 0.25], ["O", "6h", 0.5266, 0.1159, 0.25], ["O", "12i", 0.0896, 0.3601, 0.5785], ["Cl", "2b", 0, 0, 0]], "relaxed_in": "PBE+D3", "starting_structure": "a measured one from the Crystallography Open Database", "before_relaxation": {"space_group": "P6_3/m", "cell": {"a": 10.002, "c": 7.341}, "sites": [["Pb", "4f", "1/3", "2/3", 0.0048], ["Pb", "6h", 0.2547, 0.006, 0.25], ["P", "6h", 0.4104, 0.3785, 0.25], ["O", "6h", 0.1437, 0.6554, 0.25], ["O", "6h", 0.5248, 0.1154, 0.25], ["O", "12i", 0.0866, 0.3616, 0.5802], ["Cl", "2b", 0, 0, 0]]}}, "measured": ["Measured at an unlisted temperature: a = 10.002 Å and c = 7.341 Å (Mills et al., American Mineralogist 97, 415, 2012; COD 9016900). The relaxed volume is 0.8% larger. In the measured cell, the relaxed fractional coordinates put every atom within 0.06 Å of its measured place."], "notes_on_the_results": {"notes": ["Relaxed Pb₅(PO₄)₃Cl: space group P6_3/m, 42 atoms in the primitive cell, 15.26 Å³ per atom, 7.03 g/cm³", "Neighbours: Pb1 has 9 O (3 at 2.60, 3 at 2.67 and 3 at 2.88 Å). Pb2 has 5 O (1 at 2.39 and 4 at 2.63 Å) and 2 Cl at 3.11 Å [1 more O at 3.08 Å]. P has 4 O (1 at 1.55, 2 at 1.56 and 1 at 1.58 Å). O1 has 1 P at 1.55 Å and 2 Pb at 2.60 Å. O2 and O3 have 1 P at 1.56 to 1.58 Å and 3 Pb at 2.39 to 2.88 Å. Cl has 6 Pb at 3.11 Å. The shortest Pb–P distance is 3.23 Å and Pb–Pb 3.61 Å.", "Formation energy: −1.915 eV per atom, from fcc Pb (space group Fm-3m), black P (space group Cmce; measured enthalpies usually start from red P or else from white P, which lies higher), O₂ molecules and Cl₂ molecules.", "Magnetism: no moments survive from a start with parallel spins.", "Band gap (PBE+D3): 3.36 eV, indirect, from a point near k = (0, 0, 0.39) to Γ. The least direct gap is 3.59 eV, at a point near k = (0, 0, 0.11). Spin–orbit coupling, which is left out, may narrow this gap. In our tests on 186 insulators with lead, pooled over methods from PBE and r²SCAN to hybrids and G₀W₀, it took 0.3 eV off the gap in the median, and up to 1.4. Here k is in the reciprocal axes of the conventional cell."]}, "run_times": {"this_calculation": ["The learned potential PET-MAD, first guess at the structure, which DFT may not use (42 atoms): 20 s on 4 vCPUs (AMD EPYC).", "PBE+D3 single point (42 atoms, 36 k-points, spin-polarised): 9 s on 16 vCPUs (AMD EPYC).", "PBE+D3 relaxation, 2 runs (42 atoms): 9 s (80 k-points, 2 steps) and 20 s (36 k-points, 7 steps) on 16 vCPUs.", "PBE+D3 single point with band energies, 2 runs (42 atoms, 36 k-points): 11 s (bands at 15 k-points) and 16 s (bands at 29 k-points) on 16 vCPUs.", "s-dftd3, D3 dispersion energies at several volumes (42 atoms): 2 s on 4 vCPUs (AMD EPYC).", "Together these used 19 vCPU-minutes."]}}